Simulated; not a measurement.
{"formula": "CsI", "space_group": "Pm-3m", "property": "relaxed structure and ground state", "method": {"name": "RPBE", "program": "dft", "in_general": "The crystal is relaxed with density functional theory in a plane-wave PAW code, using RPBE, a GGA functional, with spin. DFT starts from a learned potential's guess (PET-MAD or PET-OMat) where that lies near the starting structure, and from the starting structure too where the guess goes far. A few collinear magnetic orders are tried wherever a moment survives, and the relaxation keeps the starting symmetry unless such an order lowers it. All this is at 0 K, for perfectly ordered crystals, without zero-point energy, spin–orbit coupling, a Hubbard U or long-range dispersion forces.", "caveats": ["Spin–orbit coupling, which is left out, may narrow this gap. In our tests on 207 iodides, pooled over methods from PBE and r²SCAN to hybrids and G₀W₀, it took 0.2 eV off the gap in the median, and up to 0.5."]}, "values": {"volume_Å3_per_atom": 57.73, "density_g_per_cm3": 3.74, "formation_energy_eV_per_atom": -1.514, "band_gap_eV": 3.64, "least_direct_gap_eV": 3.73, "magnetic_order": "none"}, "structure": {"cell": {"a": 4.869}, "sites": [["Cs", "1a", 0, 0, 0], ["I", "1b", 0.5, 0.5, 0.5]], "relaxed_in": "RPBE", "starting_structure": "a measured one from the Crystallography Open Database", "before_relaxation": {"space_group": "Pm-3m", "cell": {"a": 4.567}, "sites": [["Cs", "1a", 0, 0, 0], ["I", "1b", 0.5, 0.5, 0.5]]}}, "measured": ["Measured at an unlisted temperature: a = 4.567 Å (Wyckoff, Crystal Structures, volume 1, 1963; COD 9008790). The relaxed volume is 21.2% larger."], "notes_on_the_results": {"notes": ["Relaxed CsI: space group Pm-3m, 2 atoms in the primitive cell, 57.73 Å³ per atom, 3.74 g/cm³", "Neighbours: Cs has 8 I at 4.22 Å [CsI₈ cube]. I has 8 Cs at 4.22 Å.", "Formation energy: −1.514 eV per atom, from bcc Cs (space group Im-3m) and solid I₂ (space group Cmce).", "Magnetism: no moments survive from a start with parallel spins.", "Band gap (RPBE): 3.64 eV, indirect, from M to Γ. The least direct gap is 3.73 eV, at Γ. Spin–orbit coupling, which is left out, may narrow this gap. In our tests on 207 iodides, pooled over methods from PBE and r²SCAN to hybrids and G₀W₀, it took 0.2 eV off the gap in the median, and up to 0.5."]}, "run_times": {"this_calculation": ["RPBE single point (2 atoms, 5×5×5 k-mesh, spin-polarised): 2 s on 4 vCPUs (Intel Xeon).", "RPBE relaxation, 2 runs (2 atoms): 4 s (500 k-points, 2 steps) and 5 s (5×5×5 k-mesh, 7 steps) on 4 vCPUs (Intel Xeon).", "RPBE single point with band energies, 2 runs (2 atoms, 5×5×5 k-mesh): 2 s (bands at 6 k-points) and 4 s (bands at 36 k-points) on 4 vCPUs (Intel Xeon).", "Together these used 68 vCPU-seconds."]}}